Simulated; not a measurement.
{"formula": "Rb2MgPaSe4", "space_group": "P2/m", "property": "magnetic ground state among collinear orders", "method": {"name": "r²SCAN+rVV10", "program": "dft", "known_error": "On compounds of Ce, Yb and the actinides in our tests, it told rightly whether a magnet has a net moment or is an antiferromagnet in 29 of 41, and gave moments to 30 of 43 that have no magnetic order. Its competing phases and elements may have used any of our builds. Put on one zero, their energies agreed within 0.13 meV per atom in nine of ten, but about one magnetic run in fifty ended in another state."}, "notes": ["The moments are spins alone, and a site's is that within a sphere whose radius is about 0.4 of its atom's shortest bond.", "The values with spin–orbit coupling rest on a further run, with no atom moved and the spins started along c. All the others leave it out.", "Few compounds of Pa have been made, so a missing competing phase is likelier than usual.", "A partly filled 5f shell has several states in r²SCAN, and a calculation can end in one that is up to 0.1 eV per atom above the lowest, with another gap and another ranking of the magnetic orders.", "The moments on protactinium are the spins alone, without the orbital moment, which opposes the spin and is usually as large or larger. The real moments on protactinium, and their order, may be quite different, or they may vanish.", "The fillings of the 5f orbitals in these states weren't compared, so some of the difference between them may not be a coupling of the spins.", "r²SCAN puts the filled 5f levels of protactinium too high and the empty ones too low, so the real gap may be much wider than r²SCAN's.", "With spin–orbit coupling a gap in r²SCAN+rVV10 is usually too narrow, so it needn't be nearer the real one than the gap without."], "caution": "Some of these results are doubtful; see the notes after them.", "values": {"magnetic_order": "antiferromagnetic", "kind_of_order_is_decided_in_this_method": true, "net_moment_μB_per_formula_unit": 0.0, "site_moments_μB": {"Pa": [0.97, -0.97]}, "with_spin_orbit": {"sizes_of_spin_moments_μB": {"Pa": 0.89}}, "without_it_on_the_same_k_points": {"sizes_of_spin_moments_μB": {"Pa": 0.97}}, "list_of_orders": [{"order": "the ground state's order (spins opposed in half of the Pa–Pa pairs at 4.16 Å, half at 7.14 Å and half at 8.28 Å)", "energy_meV_per_magnetic_atom": -97}, {"order": "spins opposed in none of the Pa–Pa pairs at 4.16 Å, none at 7.14 Å and all at 8.28 Å", "energy_meV_per_magnetic_atom": -1.7}, {"order": "parallel spins", "energy_meV_per_magnetic_atom": 0}, {"order": "spins opposed in none of the Pa–Pa pairs at 4.16 Å, all at 7.14 Å and none at 8.28 Å", "energy_meV_per_magnetic_atom": 0.7}, {"order": "spins opposed in all of the Pa–Pa pairs at 4.16 Å, none at 7.14 Å and none at 8.28 Å", "energy_meV_per_magnetic_atom": 16.1}]}, "structure": {"cell": {"a": 7.122, "b": 4.227, "c": 8.269, "beta": 107.45}, "sites": [["Rb", "1a", 0, 0, 0], ["Rb", "1e", 0.5, 0.5, 0], ["Mg", "1f", 0, 0.5, 0.5], ["Pa", "1g", 0.5, 0, 0.5], ["Se", "2m", 0.2262, 0, 0.6892], ["Se", "2n", 0.2637, 0.5, 0.3008]], "relaxed_in": "r²SCAN+rVV10", "starting_structure": "a calculated one from the Alexandria database"}, "ground_state": {"method": "r²SCAN+rVV10", "program": "dft", "energy_above_hull_meV_per_atom": 25}, "notes_on_the_results": {"notes": ["By their coarse meshes of k-points, the list's energies can be several meV off.", "Spins are opposed in half of the Pa–Pa pairs at 4.23 Å. The spins form (111) layers 3.1 Å apart, two up and two down.", "This is the lowest state found from ten collinear starts. The list's distances and energies, per Pa, are from rougher runs with fewer k-points, on the structure relaxed from parallel spins. With the two compared states relaxed and with the full k-points, this state lies 101 meV per Pa below parallel spins. The list leaves out further states, from +1.1 up. In the list, the states at −1.7, 0 and +0.7 are metals.", "The ground state's band edges weren't searched for again with spin–orbit coupling, so its gap with that may be too wide."]}}